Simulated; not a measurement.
{"step": "Ti(cyclo[CCHCHCHCH])(Cp)* → Ti(Cp)* + cyclo[CCHCHCHCH]*", "abbreviations": {"Cp": "cyclopentadienyl, C5H5"}, "face": "C49-TiSi₂(021)", "about": "Part of a network of reactions for the thermal atomic layer deposition of TiSi2 on itself. The slab was cut from the crystal at rev-vdW-DF2's lattice (a = 3.537, b = 13.585, c = 3.572 Å), and is 8.6 Å thick, with its lowest 56% of atoms held and Si outermost. In rev-vdW-DF2 it had the lowest surface energy, by only 0.1%, of 34 endings of 9 low-index faces that aren't polar, each in its smallest cell, at chemical potentials midway between those of the film's equilibria with its two neighbouring solids. In rev-vdW-DF2's tests of this slab with Cl, CO and an adatom, a finer k-mesh than the energies' moved an energy of adsorption by up to 0.010 eV (0.7%), a wider cell (where the site was the same) by 0.01 eV (0.8%), and more held layers by 0.04 eV (3.3%), where the percentages are of those energies' mean size. By rev-vdW-DF2's static energies this ending would take up more Si even at the film's Si-poor limit, so a lone fragment here binds to a face that would probably be partly covered. The solid TiSi2 of a cycle's reactions is the usual form, against which this one's static energy is -0.015 eV an atom in rev-vdW-DF2. The film is taken to be this form of the crystal, though it may grow in another, or be amorphous.", "method": "Plane-wave PAW DFT in our DFT code. rev-vdW-DF2 made the structures and vibrations, from starts that learned potentials proposed, and r²SCAN+rVV10, optB88-vdW and RPBE are single points on those structures. optB88-vdW is close kin to rev-vdW-DF2, so their agreement shows little, and RPBE has no dispersion, so it binds large fragments too weakly. A star marks what is adsorbed. Each fragment is alone in its cell on a clean face, where a film that grows is crowded and rough. Energies are electronic, with no zero-point energy unless they say so. The slab is Ti42Si84, with its lowest 70 atoms held, in a cell of 1.90 nm² by 27.5 Å, with a dipole correction. Its k-mesh is 2×2 shifted for structures and 2×2 shifted for energies, which are extrapolated from a Gaussian smearing of 0.2 eV. Each energy had a search for lower electronic states. rev-vdW-DF2's also tested for a magnet, and the other methods have spin only where it found one. Wavenumbers are with the slab held still, so by the reduced mass the stretch of a bond to one of its atoms is too low, by up to about half where that atom is much the lighter. Reactants and products are each at their lowest found, and apart, from runs that aren't among those timed here. Atoms count as bonded within 1.22 times the sum of their covalent radii plus 0.1 Å, and hollows of different stacking aren't told apart.", "search": "The learned potential PET-MAD began 32 scans, and refined the lowest, which it also tried at 24 other places. Another learned potential climbed from 32 copies of the lowest tops. DFT tried 1 of the lowest paths, and a lower one may exist. Moves between sites and conformers are taken to be faster than the step. One calculator jumped between all these structures, which is the likely cause of any warning on its trajectory's energy.", "known_errors": ["Against 15 barriers of small molecules on Ru, Rh, Ir and NiAl, derived from measurements (three are those of functionals that match molecular beams, one of them RPBE), the mean absolute error was 0.41 eV (46% of the mean size) in rev-vdW-DF2, 0.50 (55%) in r²SCAN+rVV10, 0.35 (39%) in optB88-vdW and 0.16 (18%) in RPBE. On average rev-vdW-DF2 put the 7 from the gas 0.56 eV (77%) too low, the 5 splittings on the surface 0.29 eV (31%) too low and the 3 recombinations 0.28 eV (22%) too high. In rev-vdW-DF2, 29 differences between them of over 0.2 eV (0.87 on average) were 58% off, and 86% had the right sign. So rev-vdW-DF2 missed our pass mark (0.2 eV and 25%, with differences under 50% off and 85% right in sign). RPBE met it. Trends between faces are barely tested. No measured case had a halogen, a precursor or a large ligand, or was on Mo or a silicide.", "In all 26 whole reactions that were checked against tabulated enthalpies (of metal halides, carbonyls and RuO₄), all four methods put the way from the gaseous precursor to the film too far uphill, by a mean 1.6 to 1.9 eV a molecule (47% to 57% of the mean size). Their spread doesn't show this error, and how it's shared among the steps is unknown.", "A random 162 steps were searched again on PET-MAD alone, about three times as hard and from another seed. In rev-vdW-DF2 its top was over 0.1 eV lower (about 14% of a typical barrier) in 24, and that much higher in 11. Only 10 of the lower ones were converged saddles that lead to the products, and those were at most 0.5 eV lower.", "As a test of the program alone, VASP made r²SCAN+rVV10 single points on the same structures for 1099 steps of smaller fragments without spin. Its barriers differed from our DFT code's by a mean 0.004 eV (0.6% of their mean size), and by at most 0.03."], "outcome": "The top is a saddle that was converged on DFT's forces, with a negative curvature along its mode. DFT relaxations from its two sides gave the structures before and after it. Those could stop at 0.05 eV/Å, so either may be a shelf and no true minimum.", "top_above_the_reactants_eV": {"rev-vdW-DF2": 1.17, "r²SCAN+rVV10": 1.14, "optB88-vdW": 1.07, "RPBE": 1.12, "range": "0.10 eV, 9% of their mean size (0.10 eV without RPBE)"}, "reaction_energy_eV": {"rev-vdW-DF2": 0.23, "r²SCAN+rVV10": 0.23, "optB88-vdW": 0.37, "RPBE": 0.43, "range": "0.20 eV, 63% of their mean size (0.14 eV without RPBE)", "signs": "agree"}, "rates": {"about": "By transition-state theory, at kT/h over the highest in free energy of the top and the two sides, with no tunnelling, diffusion or count of equivalent paths. Where two fragments meet, a constant is per site, and is to be multiplied by both coverages. The adsorbate's atoms vibrate harmonically on a rigid slab, with imaginary modes and those under 50 cm⁻¹ raised to that, which understates the entropy of what is loosely bound.", "°C": [200, 300, 400], "forward": {"rev-vdW-DF2_zero_point_change_to_the_top_eV": -0.07, "rev-vdW-DF2_prefactor_over_the_top_at_300_°C_per_s": "9.3e+12", "log10_rate_constant_per_s": {"rev-vdW-DF2": [1.3, 3.4, 4.8], "r²SCAN+rVV10": [1.6, 3.6, 5.0], "optB88-vdW": [2.2, 4.2, 5.5], "RPBE": [1.7, 3.7, 5.2], "range": [0.9, 0.8, 0.7], "range_without_RPBE": [0.9, 0.8, 0.7]}}, "backward": {"rev-vdW-DF2_zero_point_change_to_the_top_eV": 0.05, "rev-vdW-DF2_prefactor_over_the_top_at_300_°C_per_s": "8.0e+12", "log10_rate_constant_per_s": {"rev-vdW-DF2": [2.3, 4.2, 5.5], "r²SCAN+rVV10": [2.6, 4.4, 5.7], "optB88-vdW": [4.8, 6.2, 7.2], "RPBE": [5.0, 6.4, 7.4], "range": [2.7, 2.2, 1.9], "range_without_RPBE": [2.5, 2.0, 1.7]}}}, "in_rev-vdW-DF2": {"apart": {"Ti(cyclo[CCHCHCHCH])(Cp)*": "Ti to 2 Si and 1 Ti; C to 1 Si and 1 Ti", "Ti(Cp)*": "Ti to 4 Si and 2 Ti", "cyclo[CCHCHCHCH]*": "C to 1 Si and 2 Ti; C to 1 Ti (×2); C to 1 Si (×2)"}, "along_the_path": {"before": {"eV_against_the_top_on_the_structures_mesh": -1.18, "parting_Ti1–C15_Å": 2.43, "bonded": "Ti to 2 Si and 1 Ti; C to 1 Si and 1 Ti"}, "top": {"eV_against_the_top_on_the_structures_mesh": 0.0, "parting_Ti1–C15_Å": 2.66, "bonded": "Ti to 2 Si and 1 Ti; C to 1 Si and 1 Ti; C to 1 Ti"}, "after": {"eV_against_the_top_on_the_structures_mesh": -0.19, "parting_Ti1–C15_Å": 3.84, "bonded": "Ti to 3 Si and 1 Ti; C to 1 Si and 1 Ti; C to 1 Ti"}}, "at_the_top": {"bonds_to_the_slab_Å": {"Ti1–Si(s)": [2.5, 2.5], "Ti1–Ti(s)": [2.95], "C12–Si(s)": [1.88], "C12–Ti(s)": [2.4], "C13–Ti(s)": [2.43]}, "own_bonds_Å": {"Ti1–C2": 2.39, "Ti1–C4": 2.41, "C2–C4": 1.41, "Ti1–C6": 2.38, "C4–C6": 1.42, "Ti1–C8": 2.37, "C6–C8": 1.42, "Ti1–C10": 2.36, "C2–C10": 1.42, "C8–C10": 1.42, "C12–C13": 1.44, "Ti1–C15": 2.66, "C13–C15": 1.44, "C15–C17": 1.42, "C12–C19": 1.43, "C17–C19": 1.4}, "bader_charge_e": -0.31, "bader_charges_e": {"Ti1": 1.35, "C2": -0.14, "C4": -0.14, "C6": -0.15, "C8": -0.14, "C10": -0.15, "C12": -0.83, "C13": -0.21, "C15": -0.19, "C17": -0.06, "C19": -0.04}, "work_function_eV": {"clean": 4.95, "with_it": 4.42}, "d_band_centre_of_the_bonded_atoms_when_clean_eV": 1.02, "largest_move_of_a_slab_atom_Å": 1.26, "wavenumbers_cm-1": "53i 45 68 86 103 123 146 186 195 230 254 290 298 315 372 571 585 589 594 663 673 744 779 788 814 823 826 828 843 861 887 891 981 999 1009 1028 1049 1052 1061 1118 1126 1161 1248 1277 1308 1350 1359 1380 1396 1417 1427 2946 3105 3112 3123 3129 3137 3139 3147 3155", "structure_Å": "Ti1 0.00 0.00 1.54; C2 -1.22 0.40 3.56; H3 -1.56 1.40 3.81; C4 -1.95 -0.57 2.84; H5 -2.95 -0.44 2.43; C6 -1.14 -1.73 2.71; H7 -1.43 -2.65 2.21; C8 0.09 -1.49 3.38; H9 0.91 -2.20 3.48; C10 0.04 -0.17 3.90; H11 0.82 0.32 4.47; C12 2.57 3.41 0.98; C13 2.85 2.02 1.17; H14 3.80 1.55 0.90; C15 2.04 1.54 2.27; H16 2.30 0.65 2.83; C17 1.28 2.64 2.74; H18 0.58 2.63 3.57; C19 1.56 3.75 1.94; H20 1.07 4.73 2.00; Ti(s) 0.05 -0.48 -1.37; Si(s) 1.92 -1.13 0.40; Si(s) -0.67 1.91 0.08; Ti(s) 1.78 2.30 -1.00; Si(s) 3.26 4.52 -0.37"}}, "notes": ["Whatever has over nine atoms other than H is in a wider cell than the rest. Each energy is taken against its own cell's clean slab."], "notes_on_the_results": {"doubts": ["The top moves an atom of the slab by 1.26 Å, so it doesn't simply lie on the face as that was cut."]}, "run_times": ["a search for a fragment's poses with the learned potential PET-MAD (146 atoms): 1,811 s on 16 vCPUs (Intel Xeon).", "a search for a step's saddles with the learned potential PET-MAD (146 atoms): 986 s on 16 vCPUs (AMD EPYC).", "rev-vdW-DF2 search for a saddle and its ends in our DFT code, with the learned potential PET-MAD choosing the steps (146 atoms): 1,465 s on 16 vCPUs (AMD EPYC).", "rev-vdW-DF2 relaxation of a slab in our DFT code (126 atoms): 64 s on 16 vCPUs (AMD EPYC).", "rev-vdW-DF2 single point on a slab in our DFT code, with a search for lower electronic states, 3 runs (126 to 146 atoms): 142 to 337 s each on 16 vCPUs (AMD EPYC, Intel Xeon).", "r²SCAN+rVV10 single point on a slab in our DFT code, with a search for lower electronic states, 2 runs (126 to 146 atoms): 318 to 375 s each on 16 vCPUs (Intel Xeon).", "optB88-vdW single point on a slab in our DFT code, with a search for lower electronic states, 2 runs (126 to 146 atoms): 92 to 140 s each on 16 vCPUs (Intel Xeon).", "RPBE single point on a slab in our DFT code, with a search for lower electronic states, 2 runs (126 to 146 atoms): 38 to 51 s each on 16 vCPUs (AMD EPYC).", "searches for saddles and their ends with a learned potential, and not DFT (146 atoms): 31 s on one shared H100.", "rev-vdW-DF2 force constants of an adsorbate by finite differences in our DFT code, 4 runs (146 atoms): 920 to 1,279 s each on 16 vCPUs (AMD EPYC, Intel Xeon)."]}